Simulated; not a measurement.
{"formula": "MgZn7Se8", "space_group": "F-43m", "property": "a dopant's or impurity's charge states, levels and formation energy", "of": {"defect": "interstitial Ni"}, "series": ["Guests between the atoms in MgZn7Se8 (F-43m)", "Ni between the atoms in different crystals"], "results": {"r²SCAN": {"method": {"name": "r²SCAN supercell at one k-point, searched from several starting structures in PBEsol, corrected for its size, and set against HSE06's band edges, with the energies of the states that are stable or nearly so from a larger supercell of 128 atoms", "program": "VASP 6.6.1 for the supercells and the alignment of the band edges, and our DFT code for the host's permittivities, gap in HSE06 and competing phases, with our own scripts for the search, the relaxations and the size correction", "known_error": "As it's run here, against 10 measured levels of interstitials (all in Si or Ge), this method was 0.08 eV off on average, or 7% of the gap (18% at worst), where guessing mid-gap is 27% off. Any that it didn't find in the gap (2) count as at its edge. That passed our mark. The tests of the method as it's run here weren't blind: the calculation, and our rules for which values count, were refined after results on those cases had been seen, though nothing was fitted to them. Formation energies were checked only for 8 interstitial 3d metals in Si, and were 0.43 eV (16%) from measured ones on average, and mostly too low.", "formation_energies": "They are VASP's, all shifted by under 0.01 eV, which is our DFT code's difference from it on single points at a charge of +1, each with its own elements. That is because VASP's PAW files here are lighter."}, "values": {"host_band_gap_in_HSE06_eV": 2.5, "stable_charges": [2, 1, 0], "further_charges_may_be_stable": true, "transition_levels": [{"charges": "+2/+1", "above_valence_band_eV": 0.46, "below_conduction_band_eV": 2.04}, {"charges": "+1/0", "above_valence_band_eV": 1.42, "below_conduction_band_eV": 1.07}], "formation_energy_with_fermi_level_at_valence_band_top_eV": {"+2": 0.14, "+1": 0.6, "0": 2.02}, "formation_energy_with_fermi_level_in_mid_gap_eV": 1.84, "growth_for_these_energies": {"favours_the_defect": "most", "chemical_potentials_from_elements_at_0_K_eV": {"Ni": 0.0}, "in_equilibrium_with": ["elemental Ni"]}, "unpaired_electrons": {"+2": 2, "+1": 1, "0": 0}, "capture_of_a_carrier": {"charge_before": 0, "captures": "hole", "zero_phonon_line_eV": 1.42, "relaxation_energy_eV": 0.33, "mean_phonon_energy_meV": 25, "huang_rhys_factor": 12.8, "classical_barrier_to_nonradiative_capture_eV": 0.93, "emission_peak_if_radiative_eV": 1.1, "emission_width_at_300_K_eV": 0.32}}, "bader_charges": {"method": "Bader's partition of r²SCAN's density in our DFT code, on VASP's structures and spins, in units of e. They are usually much smaller than formal charges.", "by_the_cell's_charge": {"+2": {"guest": 0.62, "nearest_neighbours": [{"element": "Zn", "count": 2, "mean_charge": 0.84, "in_the_perfect_crystal": 0.84}, {"element": "Se", "count": 4, "mean_charge": -0.9, "in_the_perfect_crystal": -0.94}]}, "+1": {"guest": 0.35, "nearest_neighbours": [{"element": "Zn", "count": 3, "mean_charge": 0.82, "in_the_perfect_crystal": 0.84}, {"element": "Se", "count": 3, "mean_charge": -0.98, "in_the_perfect_crystal": -1.04}]}, "0": {"guest": 0.07, "nearest_neighbours": [{"element": "Zn", "count": 3, "mean_charge": 0.79, "in_the_perfect_crystal": 0.84}, {"element": "Se", "count": 3, "mean_charge": -1.01, "in_the_perfect_crystal": -1.04}]}}}, "second_code": {"method": "Our DFT code repeated the stable states in r²SCAN as single points on VASP's structures and spins, with its own PAW files and its own energies of the elements. It then searched each for a lower electronic state, with the spin free and the atoms held. The structures, the band edges, any change in a larger supercell and any hydrogen-like estimate are taken from the first calculation, so those aren't checked.", "levels_above_valence_band": {"(+2/+1)": {"VASP_eV": 0.46, "dft_eV": 0.47, "difference_as_percent_of_the_gap": 0.6}, "(+1/0)": {"VASP_eV": 1.42, "dft_eV": 1.46, "difference_as_percent_of_the_gap": 1.4}}, "formation_energy_from_the_elements_in_mid_gap": {"VASP_eV": 1.84, "dft_eV": 1.84, "difference_as_percent": 0.1}, "search_by_charge": {"+2": "It found no state more than 0.05 eV lower.", "+1": "It found no state more than 0.05 eV lower.", "0": "It found no state more than 0.05 eV lower."}}, "g0w0": {"method": "Our DFT code ran G₀W₀ from r²SCAN, without spin–orbit coupling, on the host's own cell, with a k-mesh of 2×2×2, and on the defect's closed shells, with the supercell's 64 sites and one k-point. A closed shell's quasiparticle gives the level with the atoms held, and our own code corrects that for the cell's size, taking its charge as a point. VASP's energy of the relaxation that follows is added where an electron leaves, and subtracted where one arrives. A level that takes several electrons at once is the mean of its steps. These levels weren't converged in the cell's size or checked against measurements, and a d or f level can depend strongly on the functional from which G₀W₀ starts.", "host's_gap_eV": 2.88, "levels": {"(+1/0)": {"r²SCAN's_level_as_percent_of_HSE06's_gap": 57, "G₀W₀'s_level_above_its_valence_band_eV": 1.9, "as_percent_of_its_gap": 66, "steps": [{"from_charge": 0, "to_charge": 1, "G₀W₀'s_level_with_the_atoms_held_eV": 1.6, "r²SCAN's_relaxation_energy_eV": 0.33, "change_in_a_larger_supercell_eV": -0.03}]}}}}, "HSE06": {"method": {"name": "HSE06 supercell at one k-point, with the atoms relaxed from where r²SCAN left them after a search in PBEsol, and also from where the other hybrid did, and corrected for its size, with r²SCAN's changes of energy in a larger supercell of 128 atoms", "program": "Our DFT code, after the semilocal runs in VASP 6.6.1, with our own scripts for the search, the relaxations and the size correction", "known_error": "As it's run here, against 9 measured levels of interstitials (all in Si or Ge), this method was 0.13 eV off on average, or 12% of the gap (28% at worst), where guessing mid-gap is 26% off. Any that it didn't find in the gap (2) count as at its edge. That missed our pass mark, since it lacked over a fifth of the levels. It gave no value for 1 more. The tests of the method as it's run here weren't blind: the calculation, and our rules for which values count, were refined after results on those cases had been seen, though nothing was fitted to them."}, "values": {"host_band_gap_eV": 2.5, "stable_charges": [2, 1, 0], "further_charges_may_be_stable": true, "transition_levels": [{"charges": "+2/+1", "above_valence_band_eV": 0.23, "below_conduction_band_eV": 2.27}, {"charges": "+1/0", "above_valence_band_eV": 2.03, "below_conduction_band_eV": 0.47}], "capture_of_a_carrier": {"charge_before": 0, "captures": "hole", "zero_phonon_line_eV": 2.03, "relaxation_energy_eV": 0.46, "mean_phonon_energy_meV": 22, "huang_rhys_factor": 20.7, "classical_barrier_to_nonradiative_capture_eV": 1.32, "emission_peak_if_radiative_eV": 1.56, "emission_width_at_300_K_eV": 0.38}}}, "DD-RSH-CAM": {"method": {"name": "DD-RSH-CAM supercell at one k-point, with the atoms relaxed from where r²SCAN left them after a search in PBEsol, and also from where the other hybrid did, and corrected for its size, with r²SCAN's changes of energy in a larger supercell of 128 atoms", "program": "Our DFT code, after the semilocal runs in VASP 6.6.1, with our own scripts for the search, the relaxations and the size correction", "known_error": "As it's run here, against 9 measured levels of interstitials (all in Si or Ge), this method was 0.23 eV off on average, or 20% of the gap (54% at worst), and mostly too high, where guessing mid-gap is 26% off. Any that it didn't find in the gap (2) count as at its edge. That missed our pass mark, since it lacked over a fifth of the levels. It gave no value for 1 more. The tests of the method as it's run here weren't blind: the calculation, and our rules for which values count, were refined after results on those cases had been seen, though nothing was fitted to them."}, "values": {"host_band_gap_eV": 3.2, "stable_charges": [2, 1, 0], "further_charges_may_be_stable": true, "transition_levels": [{"charges": "+2/+1", "above_valence_band_eV": 1.44, "below_conduction_band_eV": 1.76}, {"charges": "+1/0", "above_valence_band_eV": null, "below_conduction_band_eV": null}], "capture_of_a_carrier": {"charge_before": 2, "captures": "electron", "zero_phonon_line_eV": 1.76, "relaxation_energy_eV": 0.4, "mean_phonon_energy_meV": null, "huang_rhys_factor": null, "classical_barrier_to_nonradiative_capture_eV": null, "emission_peak_if_radiative_eV": 1.37, "emission_width_at_300_K_eV": null}}}}, "agreement": "The functionals r²SCAN, HSE06 and DD-RSH-CAM agree that this defect can turn positive (a donor level), and that it is stable at a charge of +2, +1 and 0. A level counts here however deep it is, and needn't dope the crystal. Further charges may be stable in each. Of the levels that can be compared, (+2/+1) differs most: r²SCAN, HSE06 and DD-RSH-CAM put it 18%, 9% and 45% of the way up their gaps, and differ by 36% of the gap. Levels that aren't settled in DD-RSH-CAM are left out of this comparison, and may differ more. These results aren't independent: the hybrids start from r²SCAN's structures and spins, or from each other's, and try no other charge, and r²SCAN takes HSE06's band edges.", "formation_energy_from_the_elements_in_mid_gap": {"about": "The guest comes from its element at 0 K, and any atom that it replaces returns to its own, so no compound limits their chemical potentials. The Fermi level is in the middle of HSE06's gap, and each method has its own lowest charge there. The elements have r²SCAN's structures and magnetic orders in each method, but for weak moments and moves worth under 0.05 eV, and any change that r²SCAN found in a larger supercell is added in each. Unless it's noted otherwise, the r²SCAN and rev-vdW-DF2 values are VASP's, shifted by our DFT code's difference from it on single points in r²SCAN. The HSE06 value comes from the same code and supercells as its levels, with no dispersion forces. The rev-vdW-DF2 value comes from single points in VASP on r²SCAN's structures and spins, at each charge within 0.5 eV of the lowest in r²SCAN. HSE06's and rev-vdW-DF2's formation energies haven't been checked against measurements. The charge in mid-gap is +1 in r²SCAN, +1 in HSE06, 0 in rev-vdW-DF2. HSE06's value rests on elemental Ni, and a hybrid is poorly suited to a magnetic metal.", "r²SCAN": {"program": "VASP, shifted towards our DFT code", "charge": 1, "energy_eV": 1.84}, "HSE06": {"program": "our DFT code", "charge": 1, "energy_eV": 1.0, "by_charge_with_fermi_level_at_valence_band_top_eV": {"+2": -0.48, "+1": -0.25, "0": 1.77}}, "rev-vdW-DF2": {"program": "VASP, shifted towards our DFT code", "charge": 0, "energy_eV": 1.91}, "agreement": {"on_the_sign": "they agree", "spread_eV": 0.91, "spread_as_percent_of_the_mean_size": 57}}, "explaining_quantities": {"about": "These are for the first supercell, and the charges that came out stable, except those whose energy is only an estimate. Each functional relaxes from the last one's structure, and stops once it's predicted to gain under 8 meV more (16 in r²SCAN, after its first step), so distances may be a few hundredths of an Å off its own minimum, or still the last one's. One k-point can split bonds that should be equal, by as much as 6% for a soft centre in a narrow gap, and so a splitting of that size doesn't show a real distortion. A guest's move off its site may be false too. Orbitals are Kohn–Sham ones at the supercell's one k-point, which misses the band edges, and count from that functional's own valence-band top with no correction for the cell's charge, so they aren't transition levels. The nearest atoms needn't all be bonded.", "host_band_edges_on_r²SCAN's_structure_with_the_mean_potentials_aligned": {"r²SCAN": {"valence_band_top_eV": 0.0, "conduction_band_bottom_eV": 1.95}, "HSE06": {"valence_band_top_eV": -0.34, "conduction_band_bottom_eV": 2.16}}, "host_static_permittivity_in_r²SCAN_principal_values": [9.2, 9.2, 9.2], "r²SCAN": {"moments_and_shares": "within VASP's atomic spheres", "by_charge": {"+2": {"nearest_atoms_Å": {"Se": [2.42, 2.45, 2.45, 2.47], "Zn": [2.88, 2.89, 2.99], "Mg": [3.0]}, "largest_move_of_a_host_atom_Å": 0.21, "the_cell's_moment_μB": 2, "moment_on_the_guest_μB": 1.3, "highest_filled_orbital": {"eV": -0.17, "percent_on_the_guest": 2}, "lowest_empty_orbital": {"eV": 0.56, "percent_on_the_guest": 70}}, "+1": {"nearest_atoms_Å": {"Se": [2.3, 2.36, 2.36], "Zn": [2.58, 2.58, 2.61]}, "largest_move_of_a_host_atom_Å": 0.15, "the_cell's_moment_μB": 1, "moment_on_the_guest_μB": 0.78, "highest_filled_orbital": {"eV": 0.45, "percent_on_the_guest": 92}, "lowest_empty_orbital": {"eV": 1.23, "percent_on_the_guest": 78}}, "0": {"no_atom_moved_in_this_functional": true, "nearest_atoms_Å": {"Se": [2.34, 2.36, 2.37], "Zn": [2.45, 2.45, 2.47]}, "largest_move_of_a_host_atom_Å": 0.09, "the_cell's_moment_μB": 0, "highest_filled_orbital": {"eV": 1.23, "percent_on_the_guest": 78}, "lowest_empty_orbital": {"eV": 2.75, "percent_on_the_guest": 3}}}}, "HSE06": {"moments_and_shares": "Hirshfeld's and Voronoi's, in our DFT code", "by_charge": {"+2": {"nearest_atoms_Å": {"Se": [2.43, 2.44, 2.44, 2.46], "Zn": [2.91, 2.92, 3.01], "Mg": [3.01]}, "largest_move_of_a_host_atom_Å": 0.22, "the_cell's_moment_μB": 2, "moment_on_the_guest_μB": 1.52, "highest_filled_orbital": {"eV": -0.21, "percent_on_the_guest": 1}, "lowest_empty_orbital": {"eV": 1.52, "percent_on_the_guest": 67}}, "+1": {"nearest_atoms_Å": {"Se": [2.45, 2.45, 2.46, 2.48], "Zn": [2.89, 2.89, 2.93, 2.94, 2.98, 2.99]}, "largest_move_of_a_host_atom_Å": 0.11, "the_cell's_moment_μB": 1, "moment_on_the_guest_μB": 0.93, "highest_filled_orbital": {"eV": 0.15, "percent_on_the_guest": 46}, "lowest_empty_orbital": {"eV": 3.29, "percent_on_the_guest": 2}}, "0": {"nearest_atoms_Å": {"Se": [2.35, 2.36, 2.37], "Zn": [2.45, 2.46, 2.48]}, "largest_move_of_a_host_atom_Å": 0.09, "the_cell's_moment_μB": 0, "highest_filled_orbital": {"eV": 1.06, "percent_on_the_guest": 57}, "lowest_empty_orbital": {"eV": 3.33, "percent_on_the_guest": 2}}}}, "DD-RSH-CAM": {"moments_and_shares": "Hirshfeld's and Voronoi's, in our DFT code", "by_charge": {"+2": {"nearest_atoms_Å": {"Se": [2.46, 2.47, 2.47, 2.48], "Zn": [2.97, 2.97, 3.02, 3.04, 3.05], "Mg": [3.04]}, "largest_move_of_a_host_atom_Å": 0.2, "the_cell's_moment_μB": 2, "moment_on_the_guest_μB": 1.83, "highest_filled_orbital": {"eV": -0.23, "percent_on_the_guest": 0}, "lowest_empty_orbital": {"eV": 3.77, "percent_on_the_guest": 59}}, "+1": {"nearest_atoms_Å": {"Se": [2.46, 2.46, 2.47, 2.48], "Zn": [2.89, 2.9, 2.93, 2.95, 2.98, 3.0]}, "largest_move_of_a_host_atom_Å": 0.11, "the_cell's_moment_μB": 1, "moment_on_the_guest_μB": 0.98, "highest_filled_orbital": {"eV": -0.05, "percent_on_the_guest": 20}, "lowest_empty_orbital": {"eV": 3.98, "percent_on_the_guest": 1}}}}}, "structure": {"host": {"relaxed_in": "r²SCAN", "relaxed_by": "our DFT code", "cell": {"a": 11.404}, "sites": [["Mg", "4a", 0, 0, 0], ["Zn", "4b", 0.5, 0.5, 0.5], ["Zn", "24g", 0.0001, 0.25, 0.25], ["Se", "16e", 0.128, 0.128, 0.128], ["Se", "16e", 0.6251, 0.6251, 0.6251]], "starting_structure": "an ordered model of a disordered alloy, made by putting other elements into a structure from the Materials Project or the Crystallography Open Database and relaxing it with the learned potential PET-OMat"}, "defect_in_r²SCAN": {"supercell_vectors_Å": [[0.0, 11.404, 0.0], [-11.404, 0.0, 0.0], [0.0, 0.0, 11.404]], "the_16_nearest_atoms_from_the_guest_by_charge_Å": {"+2": [["Se", 1.39, 1.4, -1.41], ["Se", 1.33, -1.48, 1.42], ["Se", -1.49, 1.33, 1.42], ["Se", -1.47, -1.46, -1.35], ["Zn", 2.88, -0.09, 0.02], ["Zn", -0.11, 2.89, 0.02], ["Zn", -0.08, -0.08, 2.99], ["Mg", -0.07, -0.06, -3.0], ["Zn", -0.07, -3.04, 0.0], ["Zn", -3.06, -0.07, 0.0], ["Se", 4.17, 1.41, 1.39], ["Se", 1.41, 4.17, 1.4], ["Se", 4.21, -1.51, -1.44], ["Se", 1.38, 1.37, 4.29], ["Se", -1.51, 4.22, -1.45], ["Se", 1.38, -4.35, -1.44]], "+1": [["Se", 0.88, 1.94, -0.87], ["Se", 0.87, -0.92, 1.98], ["Se", -1.98, -0.92, -0.87], ["Zn", 2.48, 0.44, 0.56], ["Zn", -0.56, 0.44, -2.48], ["Zn", -0.52, -2.5, 0.51], ["Se", -1.92, 1.86, 1.92], ["Zn", -0.56, 3.39, 0.56], ["Zn", -3.45, 0.5, 0.56], ["Zn", -0.56, 0.5, 3.45], ["Se", 3.78, -0.98, -0.92], ["Se", 0.91, -0.98, -3.78], ["Se", 0.92, -3.83, -0.92], ["Zn", 2.34, -2.39, -2.34], ["Se", -1.97, 1.92, -3.78], ["Se", 3.78, 1.92, 1.97]], "0": [["Se", 0.79, -0.8, 2.06], ["Se", -2.07, -0.79, -0.81], ["Se", 0.79, 2.08, -0.83], ["Zn", 2.3, 0.59, 0.57], ["Zn", -0.59, -2.31, 0.57], ["Zn", -0.59, 0.59, -2.32], ["Se", -2.0, 2.02, 1.98], ["Zn", -0.62, 0.63, 3.45], ["Zn", -0.62, 3.48, 0.59], ["Zn", -3.48, 0.63, 0.59], ["Zn", 2.22, -2.22, -2.25], ["Se", 0.84, -3.71, -0.87], ["Se", 3.72, -0.83, -0.86], ["Se", 0.83, -0.83, -3.74], ["Se", -2.03, -3.67, 2.0], ["Se", 3.67, 2.04, 2.0]]}}}, "notes": {"on all the methods": ["Charges from +4 to 0 were calculated, in a supercell of 64 atoms whose images lie 11.4 Å apart. There, at one mean-value k-point, away from Γ, VASP relaxed 152 defect structures with PBEsol, and then, with r²SCAN, the best at each charge that the defect held. A relaxation stops, often at its first step in the second functional, once it is predicted to gain under 4 meV more in the first or 8 meV in the second (16 after its first step), and that gain is counted. One that runs out of steps may have up to 50 meV left. The size correction (after Kumagai and Oba) uses a static permittivity of 9.2. Of the structures in PBEsol, 96 began from random places, at charges of +3, +2, +1 and 0, and nine of these came to no usable end. An earlier best structure at each such charge was also relaxed further in PBEsol, towards a tolerance of 0.2 meV. Where PBEsol left other forms near the best there, the lowest few were relaxed in r²SCAN too. Last, six in PBEsol began from the best structure of a nearby charge. That stage found no clearly lower state that is counted. Since the first supercell's size can decide between close structures, seven more of them, at charges of +2, +1 and 0, were relaxed in r²SCAN in a larger one too. No clearly lower state came of that.", "Only its likeliest places and some random ones were calculated, so a lower one may have been missed.", "A guest that takes a host atom's site, and leaves that atom between the others, can count as this defect too, but the search often misses such forms. The values aren't compared with those of the two as separate defects, which may cost less.", "Only the nearest neighbours are listed, so longer bonds may be left out.", "Every value leaves out spin–orbit coupling, which in r²SCAN narrows the host's gap by 0.12 eV (6%).", "The host was relaxed with its symmetry kept. On a coarser k-mesh that both codes took, VASP's gap with the supercell's PAW files differs from our DFT code's in HSE06 by −0.019 eV (−0.7%), and in DD-RSH-CAM by −0.023 eV (−0.7%).", "DD-RSH-CAM's share of exact exchange comes from the electronic permittivity in r²SCAN, and wasn't made self-consistent. Fitted to the screening in the random-phase approximation on r²SCAN's bands, its inverse range is 1.22 Å⁻¹.", "The search can still miss a lower structure. In 91 settled defects of a random sample, twelve further random starting structures at each charge that they held lowered the least energy at some Fermi level by over 0.1 eV in 11, in r²SCAN's first supercell. The median of those falls was 0.4 eV (17% of the gap), and the largest 1.9 eV. Counting unstable charges too, 27 of 424 states fell by over 0.1 eV. This record's search had one more round than was tested there, and how often that still misses a structure wasn't measured.", "To scale any error here, 0.1 eV is 4% of this crystal's gap in HSE06. The tests and other runs of ours that the methods' notes cite mostly used earlier builds of the programs."], "on r²SCAN": ["Aligned by the mean electrostatic potential, HSE06's valence-band top lies 0.34 eV below r²SCAN's, and its conduction-band bottom 0.20 eV above r²SCAN's, whose gap is 1.95 eV with the supercell's settings. Unless it is said below, a deep level stays put while those edges move, so its depth changes by that edge's shift.", "With r²SCAN, VASP also relaxed the states that are stable or nearly so in a larger supercell, of 128 atoms whose images lie 16.1 Å apart, and corrected them likewise. That changed their energies by +0.10 eV at +2, +0.05 eV at +1 and +0.02 eV at 0. The results include those changes, while the structures and the relaxation that follows a capture are the first cell's. Any other charge takes the change of the nearest one that was repeated. Counting from the valence-band top, the first cell alone gave (+2/+1) at 0.51 eV; (+1/0) at 1.45 eV.", "At a charge of +2, with two unpaired electrons and 74% of the atoms' spin on one Ni, it has 4 Se at 2.42 to 2.47 Å and 2 Zn at 2.89 Å. At a charge of +1, with one unpaired electron and 84% of the atoms' spin on one Ni, it has 3 Se at 2.30 to 2.36 Å and 3 Zn at 2.58 to 2.61 Å. At a charge of 0, it has 3 Se at 2.34 to 2.37 Å and 3 Zn at 2.46 Å.", "At a charge of 0 the defect can capture a hole from the valence-band top, which frees 1.42 eV. The atoms then move, by 2.4 amu^½ Å in mass-weighted distance, and give 0.33 eV to phonons, so the emission peaks at 1.10 eV. Of that relaxation, 0.09 eV is the correction for the cell's size, mostly for the ions' polarisation beyond it. The motion and its forces are only those within the cell. By the forces that set off that motion, the phonons' mean energy is 25 meV, and so the Huang–Rhys factor is 13. That makes the band 0.21 eV wide at half its height in the cold, and 0.32 eV at 300 K. The two states' parabolas cross 0.93 eV up, which is the classical barrier to capture without light. Any error in HSE06's gap passes into these energies. Stiff modes rule the phonons' mean energy, so the Huang–Rhys factor is a lower bound. This isn't the light of a transition within Ni's own d or f shells, which wasn't calculated. In our tests of an earlier version of this method in GaN, emission peaks were 0.15 to 0.9 eV too low, or 4 to 26% of its gap.", "Where Ni has a partly filled d or f shell, its levels are less sure, since r²SCAN misplaces such a shell. No run was made at a negative charge, since the search stops where PBEsol shows no level of the defect's own for more electrons, so such a state isn't ruled out.", "These numbers aren't settled, and are only for information. With the Fermi level at the valence-band top, the formation energy came out at 0.58 eV at a charge of +3.", "HSE06 often makes so wide a gap too narrow, by a few tenths of an eV or, in the widest, by over 2 eV, so levels may lie further from one edge or both than is given, and one just inside the true gap may be missed. The edges' error also passes into the formation energies of charged states, and of those with a shallow or localised carrier.", "The chemical potentials rest on energies at 0 K in r²SCAN, by our DFT code, of the elements, the host and any competing phases, each relaxed within its symmetry and searched for lower magnetic states in small cells. Those phases were picked from lists of known and predicted crystals by earlier calculations and learned potentials' estimates, so one may have been missed. Unmeasured cells that seem to be only the host with a little of the guest weren't counted."], "on HSE06": ["Our DFT code then relaxed the perfect cell and six of the defect's structures in HSE06, on the same lattice. The perfect cell's atoms hardly moved. The valence-band top and the gap of 2.50 eV are HSE06's by our DFT code for the crystal's own cell, whose atoms were relaxed likewise, but on a k-mesh and with its symmetry kept. That hardly changed the gap.", "At each structure's end our DFT code searched for a lower electronic state, with the net spin free. The atoms were held in that search, so it can miss a state that is lower only once they have moved. For the states that count it found none more than 0.03 eV lower.", "At a charge of +1 the defect was also relaxed from the structure and spin that it has in DD-RSH-CAM, which gave the state that counts, whose gain on relaxing is from there. At a charge of 0 the defect was also relaxed from the structure and spin that it has in DD-RSH-CAM, which gave no clearly lower state that it holds tightly.", "With r²SCAN, VASP also relaxed the states that are stable or nearly so in a larger supercell, of 128 atoms whose images lie 16.1 Å apart, and corrected them likewise. That changed their energies by +0.10 eV at +2, +0.05 eV at +1 and +0.02 eV at 0. HSE06 wasn't run in that cell, and its energies at those charges are given the same changes. Any other charge takes the change of the nearest one that was repeated.", "As the Fermi level rises through the gap, the defect's charge goes from +2 to +1, then 0. (+2/+1) lies 0.23 eV above the valence-band top and 2.27 eV below the conduction-band bottom. (+1/0) lies 2.03 eV above the valence-band top and 0.47 eV below the conduction-band bottom. No negative state was found to be stable in the gap.", "Counting from the valence-band top, the study from r²SCAN's energies, in the same gap, has (+2/+1) at 0.46 eV; (+1/0) at 1.42 eV.", "At a charge of +2, with two unpaired electrons and 76% of the atoms' spin on one Ni, it has 4 Se at 2.43 to 2.46 Å and 2 Zn at 2.92 Å. At a charge of +1, with one unpaired electron and 93% of the atoms' spin on one Ni, it has 4 Se at 2.45 to 2.48 Å and 5 Zn at 2.89 to 2.98 Å. At a charge of 0, it has 3 Se at 2.36 Å and 3 Zn at 2.46 Å.", "In HSE06 some of the charge is in a band at a charge of +3, so that state is left out.", "The defect's own relaxation in HSE06 gained 0.02 eV at +2, 0.01 eV at +1 and 0.01 eV at 0.", "At a charge of 0 the defect can capture a hole from the valence-band top, which frees 2.03 eV. The atoms then move, by 7.4 amu^½ Å in mass-weighted distance, and give 0.46 eV to phonons, so the emission peaks at 1.56 eV. Of that relaxation, 0.09 eV is the correction for the cell's size, mostly for the ions' polarisation beyond it. The motion and its forces are only those within the cell. By the forces that set off that motion, the phonons' mean energy is 22 meV, and so the Huang–Rhys factor is 21. That makes the band 0.24 eV wide at half its height in the cold, and 0.38 eV at 300 K. The two states' parabolas cross 1.3 eV up, which is the classical barrier to capture without light. Any error in HSE06's gap passes into these energies. Stiff modes rule the phonons' mean energy, so the Huang–Rhys factor is a lower bound. This isn't the light of a transition within Ni's own d or f shells, which wasn't calculated. This hybrid's light, as it's calculated here, wasn't checked against measurement.", "Where Ni has a partly filled d or f shell, its levels are less sure, since its starting structures and spins come from semilocal functionals, and a hybrid too can misplace such a shell. No run was made at a negative charge, since the search stops where PBEsol shows no level of the defect's own for more electrons, so such a state isn't ruled out. That near the valence-band top, and at so high a charge, (+2/+1) may not lie in the gap at all, given the error of the correction for the cell's size.", "HSE06 often makes so wide a gap too narrow, by a few tenths of an eV or, in the widest, by over 2 eV, so levels may lie further from one edge or both than is given, and one just inside the true gap may be missed."], "on DD-RSH-CAM": ["Our DFT code then relaxed the perfect cell and six of the defect's structures in DD-RSH-CAM, on the same lattice. The perfect cell's atoms moved by up to 0.01 Å, which gained 0.02 eV, and the defect's structures were given the same moves beforehand. The valence-band top and the gap of 3.20 eV are DD-RSH-CAM's by our DFT code for the crystal's own cell, whose atoms were relaxed likewise, but on a k-mesh and with its symmetry kept. That hardly changed the gap. DD-RSH-CAM's share of exact exchange falls from 100% at short range to 16% at long range, which is the inverse of the crystal's electronic permittivity, and is half way between at 0.4 Å.", "At each structure's end our DFT code searched for a lower electronic state, with the net spin free. The atoms were held in that search, so it can miss a state that is lower only once they have moved. At a charge of 0 the state that counts is that search's, with opposed moments and no net spin, and lies 0.39 eV below the state with no net spin from which the search began, which is part of its gain on relaxing.", "At a charge of +1 the defect was also relaxed from the structure and spin that it has in HSE06, which gave no clearly lower state that it holds tightly. At a charge of 0 the defect was also relaxed from the structure and spin that it has in HSE06, which gave no clearly lower state that it holds tightly.", "With r²SCAN, VASP also relaxed the states that are stable or nearly so in a larger supercell, of 128 atoms whose images lie 16.1 Å apart, and corrected them likewise. That changed their energies by +0.10 eV at +2, +0.05 eV at +1 and +0.02 eV at 0. DD-RSH-CAM wasn't run in that cell, and its energies at those charges are given the same changes. Any other charge takes the change of the nearest one that was repeated.", "As the Fermi level rises through the gap, the defect's charge goes from +2 to +1, then 0. (+2/+1) lies 1.44 eV above the valence-band top and 1.76 eV below the conduction-band bottom. (+1/0) isn't settled: at a charge of 0, a further electron may well be held like the one before it, but this method can't show by how much. It isn't known whether the defect can turn negative.", "Counting from the valence-band top, the study from r²SCAN's energies, in HSE06's gap of 2.5 eV, has (+2/+1) at 0.46 eV; (+1/0) at 1.42 eV. That puts (+2/+1) 2.04 eV and (+1/0) 1.07 eV below HSE06's conduction-band bottom.", "At a charge of +2, with two unpaired electrons and 92% of the atoms' spin on one Ni, it has 4 Se at 2.46 to 2.48 Å and 2 Zn at 2.97 Å. At a charge of +1, with one unpaired electron and 98% of the atoms' spin on one Ni, it has 4 Se at 2.47 Å and 6 Zn at 2.89 to 3.00 Å.", "At a charge of 0 it can rearrange, but the best such structure that was found misses being stable by 0.49 eV where it comes nearest: it has 3 Se at 2.42 Å and 3 Zn at 2.51 to 2.54 Å.", "In DD-RSH-CAM some of the charge is in a band at a charge of +3, so that state is left out.", "The defect's own relaxation in DD-RSH-CAM gained 0.05 eV at +2, 0.29 eV at +1 and 0.40 eV at 0.", "At a charge of +2 the defect can capture an electron from the conduction-band bottom, which frees 1.76 eV. The atoms then rearrange, by 30.2 amu^½ Å in mass-weighted distance, and give 0.40 eV to phonons, so the emission peaks at 1.37 eV. Of that relaxation, 0.07 eV is the correction for the cell's size, mostly for the ions' polarisation beyond it. The motion and its forces are only those within the cell. An atom moves by 1.5 Å or more, even to the nearest copy of the final structure. Any error in DD-RSH-CAM's gap passes into these energies. So this capture's relaxation may include a step from one well to another, which one pair of parabolas doesn't describe, and no phonon energy, Huang–Rhys factor, barrier or width is given. This isn't the light of a transition within Ni's own d or f shells, which wasn't calculated. This hybrid's light, as it's calculated here, wasn't checked against measurement.", "Where Ni has a partly filled d or f shell, its levels are less sure, since its starting structures and spins come from semilocal functionals, and a hybrid too can misplace such a shell.", "These further numbers aren't settled. By DD-RSH-CAM's own states, at +3, +2, +1 and 0, (+1/0) lies 0.47 eV inside the conduction band."]}, "run_times": ["HSE06 single point, with a search for lower states, in our DFT code, 2 runs (64 to 65 atoms): 500 to 1,823 s each on 8 vCPUs (AMD EPYC, Intel Xeon).", "HSE06 relaxation, with a search for lower states, in our DFT code, 7 runs (64 to 65 atoms): 137 to 3,187 s each on 8 vCPUs (AMD EPYC, Intel Xeon).", "HSE06 band edges of the host in our DFT code, 2 runs (16 atoms): 35 to 50 s each on 16 vCPUs (AMD EPYC, Intel Xeon).", "HSE06 relaxation of the host's own cell in our DFT code (16 atoms): 105 s on 8 vCPUs (Intel Xeon).", "DD-RSH-CAM single point, with a search for lower states, in our DFT code, 2 runs (64 to 65 atoms): 1,095 to 6,520 s each on 8 vCPUs (Intel Xeon).", "DD-RSH-CAM relaxation, with a search for lower states, in our DFT code, 8 runs (64 to 65 atoms): 589 to 16,329 s each on 8 vCPUs (AMD EPYC, Intel Xeon).", "DD-RSH-CAM band edges of the host in our DFT code, 2 runs (16 atoms): 53 to 81 s each on 16 vCPUs (AMD EPYC, Intel Xeon).", "DD-RSH-CAM relaxation of the host's own cell in our DFT code (16 atoms): 224 s on 8 vCPUs (Intel Xeon).", "HSE06 single point of a reference in our DFT code (1 atoms): 94 s on 8 vCPUs (AMD EPYC).", "r²SCAN single point, with a search for lower states, in our DFT code, 4 runs (64 to 65 atoms): 103 to 323 s each on 8 vCPUs (AMD EPYC, Intel Xeon).", "r²SCAN single point of a reference in our DFT code (1 atoms): 4 s on 8 vCPUs (AMD EPYC).", "G₀W₀ of the host in our DFT code (16 atoms): 73 s on 16 vCPUs (Intel Xeon).", "G₀W₀ of a doped supercell in our DFT code (65 atoms): 243 s on 16 vCPUs (Intel Xeon)."]}